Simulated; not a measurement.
{"material": "anatase TiO₂ with 2 Bi for Ti and 1 O vacancy in 16 formula units, in the lowest arrangement found, stress-free", "wanted": "its permittivity, soft modes and gap, as a capacitor's dielectric", "series": ["anatase TiO₂ with 2 M for Ti and 1 O vacancy in 16 formula units, in the lowest arrangement found, stress-free: M changes", "anatase TiO₂ with n times 2 Bi for Ti and 1 O vacancy, in the lowest arrangement found, stress-free: the share changes"], "method": "Plane-wave PAW DFT in VASP 6.6.1 (a patched build, r10), at 0 K and without spin, in a neutral periodic cell, Ti₁₄Bi₂O₃₁. It has a cutoff of 600 eV, mostly the GW potentials, a correction for Pulay stress, and 4 k-points, moved a quarter of a step off Γ. The learned potential PET-MAD relaxed all 49 distinct arrangements of the added and missing atoms. It then searched for distortions from 222 shaken starts, and PBEsol relaxed its lowest 2 minima and went on from the lowest. The arrangements had two searches, of which the second and longer favoured symmetric ones, and replaced the first only if PBEsol put it 3 meV per formula unit lower. Each functional relaxed the atoms and the lattice itself, and went on downhill wherever a vibration at Γ was unstable, alone or with a strain, whose stiffness was taken from the learned potential. So only distortions with this cell's period were tried. Force constants are by central differences: along all 138 directions in PBEsol, and along the soft and polar ones (26 in r²SCAN+rVV10 and 30 in the LDA) in the others, with PBEsol's between the rest. Optical permittivities and Born charges are by perturbation theory, which VASP doesn't have for meta-GGAs. So each permittivity that is labelled r²SCAN+rVV10 has that functional's structure and forces, but PBEsol's optical part and Born charges on that structure. For fields of 1 MV/cm, the atoms are relaxed at fixed strain under the field's forces on their zero-field Born charges, with the symmetry that the field leaves. Gaps are on a finer mesh through Γ. A hybrid's is for the r²SCAN+rVV10 structure, as PBEsol's gap there plus the hybrid's change from it on a coarse mesh. The dielectric-dependent hybrid is PBE0 with its share of exact exchange set to 1 over PBEsol's mean optical permittivity there.", "definitions": "Permittivities are relative and at fixed strain, for one domain with classical ions at 0 K, and have no part from moving walls, hopping defects or carriers. a, b and c are the conventional axes of the ideal anatase structure, as this cell deforms them. Where it shears them, values along a, b and c are along the three perpendicular directions that lie nearest to them. A mean is a third of the trace. A numerical range is for every force constant being 0.1 eV/Å² stiffer or softer, and a permittivity is given as over a value where a direction that carries a dipole is too flat to resolve. The permittivity between two fields is the change in electric displacement over the change in field, each applied to the relaxed cell. An axis's soft mode is the lowest transverse vibration that gives at least a tenth of the ions' permittivity along it, or else the one that gives most. Where several give about a tenth, a slight change in the forces can change which that is. A negative frequency is an imaginary one. A polar distortion is one that allows a polarisation which the ions on their ideal sites wouldn't, and may be only a dopant's off-centring. Shifts are from the nearest ideal sites, less the anions' mean shift. Their polarisation has no part from the electrons, and includes that of the atoms that move around a dopant or vacancy, which isn't ferroelectricity. Space groups hold within 0.012 Å, and coordinations are Hoppe's effective ones. A cell's framework is the bonds of the cations on Ti's sites, up to 1.3 times each one's mean length. The cell counts as its phase while it keeps most of the ideal framework's bonds, gains few others, and keeps roughly its shape, so it may be tilted, distorted, or rebuilt around a dopant.", "known_errors": ["Against measurements, where the first method is judged by marks that were set beforehand. In these checks alone, a cell with any polar distortion counts as having a 1/ε of 0, since none of the measured crystals is ferroelectric.", "1/ε of rutile, anatase, SnO₂ and GeO₂ at room temperature, in r²SCAN+rVV10, PBEsol and the LDA: 7 values are off by a mean 27%, 31% and 21%, or with signs −23%, −31% and −19% (mark 20%). That misses.", "1/ε of rutile, titanates and BaZrO₃ under 50 K, in r²SCAN+rVV10, PBEsol and the LDA: 6 values are off by a mean 32%, 49% and 31%, or with signs −27%, −49% and −2.7% (mark 20%). That misses.", "1/ε between undoped oxides or their axes, in r²SCAN+rVV10, PBEsol and the LDA: 20 changes are off by 23%, 24% and 26% of their mean size (mark 50%); the sign is right in 20, 20 and 20 of 20 (mark 80%). That passes. Scored again afterwards, with each polar cell's own permittivity: 20 changes are off by 24%, 26% and 26% of their mean size; the sign is right in 20, 19 and 20 of 20.", "1/ε with doping or alloying, in rutile, perovskites and MgO, where Al in rutile has only a sign, in r²SCAN+rVV10, PBEsol and the LDA: 7 changes are off by 132%, 122% and 136% of their mean size (mark 50%); the sign is right in 8, 5 and 7 of 10 (mark 80%). That misses. Scored again afterwards, with each polar cell's own permittivity: 7 changes are off by 62%, 72% and 63% of their mean size; the sign is right in 8, 6 and 7 of 10.", "SrTiO₃'s permittivity between ±1 MV/cm at room temperature, from a fit that is probably extrapolated, and which of two directions in rutile a field lowers more, in r²SCAN+rVV10, PBEsol and the LDA: 1 value is off by 39%, 54% and 17%, or with signs 39%, 54% and 17% (mark 30%); the sign is right in 1, 1 and 1 of 1 (mark 100%). That misses.", "Undoped oxides' soft modes at room temperature, in r²SCAN+rVV10, PBEsol and the LDA: 11 values are off by a mean 17%, 27% and 15%, or with signs −14%, −27% and −9% (mark 15%). That misses.", "Undoped oxides' lattice constants at room temperature, in r²SCAN+rVV10, PBEsol and the LDA: 12 values are off by a mean 0.2%, 0.3% and 1.2%, or with signs −0.2%, −0.3% and −1.2% (mark 0.5%). That passes.", "Undoped oxides' optical permittivity, which for the first method is PBEsol's on its structure, in r²SCAN+rVV10, PBEsol and the LDA: 7 values are off by a mean 15%, 16% and 15%, or with signs 15%, 16% and 15% (mark 10%). That misses.", "Undoped oxides' gaps, mostly optical ones, in HSE06, the dielectric-dependent hybrid, r²SCAN+rVV10, PBEsol and the LDA: 18 values are off by a mean 8%, 6%, 29%, 42% and 40%, or with signs −2.6%, 3.0%, −29%, −42% and −40% (mark 10%); 11 changes are off by 38%, 20%, 38%, 48% and 43% of their mean size (mark 50%); the sign is right in 10, 11, 10, 9 and 10 of 11 (mark 80%). That passes.", "A ferroelectric cell's permittivity is that of one frozen domain. So a dopant or strain that makes it more polar can lower it here, and yet raise it at room temperature, by bringing the Curie point nearer. No such permittivity has a check against measurements.", "A finer k-mesh moved a soft mode's force constant by up to 0.1 eV/Å² in rutile, anatase and SrTiO₃, which is about 3% of a permittivity of 100, and 30% of one of 1,000. Equivalent axes can differ by as much. Four cases were repeated whole on finer meshes, which moved their gaps by under 1%.", "In the first 63 repeats in Quantum ESPRESSO, with other potentials, PBEsol's 1/ε differed by a median 3%. Soft crystals differed more: KTaO₃'s permittivity was about 330 here and 2,500 there, and BaO's 109 and 75.", "A doped cell is one arrangement, and not an average over them. So the arrangement, and the cell's shape, can decide the sign of a change, and of a trend with the share.", "The learned potential slightly favours polar forms. Of the first 135 cells that were searched again from another seed, two ended lower, by 1 and 4 meV per formula unit. "], "doubts": ["Some of these results are doubtful; see the notes after them."], "static_permittivity_along_a_b_c": {"r²SCAN+rVV10": [45.8, 35.9, 32.0], "PBEsol": [47.9, 37.5, 35.7], "LDA": [48.1, 34.1, 31.8]}, "mean_static_permittivity": {"r²SCAN+rVV10": 37.9, "PBEsol": 40.3, "LDA": 38.0}, "principal_static_permittivities": {"r²SCAN+rVV10": [27.6, 36.4, 49.6], "PBEsol": [30.3, 38.1, 52.7], "LDA": [27.6, 35.3, 51.0]}, "optical_permittivity_along_a_b_c": {"PBEsol on the r²SCAN+rVV10 structure": [6.61, 6.35, 6.09], "PBEsol": [6.57, 6.33, 6.08], "LDA": [6.72, 6.41, 6.13]}, "along a (the most polarisable axis in PBEsol)": {"static_permittivity's_numerical_range": {"r²SCAN+rVV10": [45.1, 46.7], "PBEsol": [46.9, 49.3], "LDA": [47.2, 49.7]}, "permittivity_between_fields_of_±1_MV_per_cm": {"r²SCAN+rVV10": 46.4, "PBEsol": 48.2, "LDA": 55.4}, "polarisation_gained_in_each_field_uC_per_cm2": {"r²SCAN+rVV10": [4.02, 4.02], "PBEsol": [4.18, 4.18], "LDA": [4.82, 4.82]}, "energy_stored_in_each_field_J_per_cm3": {"r²SCAN+rVV10": [2.02, 2.02], "PBEsol": [2.1, 2.1], "LDA": [2.64, 2.64]}}, "soft_mode_along_a_b_c_per_cm": {"r²SCAN+rVV10": [226, 254, 291], "PBEsol": [219, 244, 26], "LDA": [198, 251, 22]}, "its_share_of_the_ions'_permittivity": {"r²SCAN+rVV10": [0.18, 0.14, 0.12], "PBEsol": [0.17, 0.17, 0.12], "LDA": [0.18, 0.19, 0.16]}, "the_cell's_lowest_and_highest_optical_vibration_per_cm": {"PBEsol": [26, 827]}, "gap_eV": {"r²SCAN+rVV10": 2.13, "PBEsol": 1.83, "LDA": 1.71, "HSE06": 3.06, "dielectric-dependent hybrid": 3.06}, "dielectric-dependent_hybrid's_share_of_exact_exchange": 0.158, "space_group": {"r²SCAN+rVV10": "P-1", "PBEsol": "P-1", "LDA": "P-1"}, "a_b_c_A": {"r²SCAN+rVV10": [3.833, 3.747, 9.975], "PBEsol": [3.831, 3.744, 10.005], "LDA": [3.793, 3.713, 9.916]}, "angles_deg": {"r²SCAN+rVV10": [87.4, 89.7, 90.1], "PBEsol": [87.7, 89.7, 90.1], "LDA": [87.5, 89.8, 90.1]}, "volume_per_formula_unit_A3": {"r²SCAN+rVV10": 35.79, "PBEsol": 35.85, "LDA": 34.88}, "mean_polar_shift_of_Ti_along_a_b_c_A": {"r²SCAN+rVV10": [0.0, 0.0, 0.0], "PBEsol": [0.0, 0.0, 0.0], "LDA": [0.0, 0.0, 0.0]}, "what_explains_them_in_r²SCAN+rVV10": {"by_element": {"Ti": {"mean_bond_A": 1.937, "shortest_bond_A": 1.794, "coordination": 5.6, "largest_shift_A": 0.36, "mean_PBEsol_born_charge_along_a_b_c_e": [6.15, 6.11, 5.46]}, "Bi": {"mean_bond_A": 2.226, "shortest_bond_A": 2.168, "coordination": 5.0, "largest_shift_A": 0.43, "mean_PBEsol_born_charge_along_a_b_c_e": [5.51, 3.95, 5.02]}, "O": {"largest_shift_A": 1.24, "mean_PBEsol_born_charge_along_a_b_c_e": [-3.13, -3.01, -2.79]}}, "framework's_bonds": {"ideal": 93, "lost": 0, "new": 1}, "cations_on_the_sites_beside_each_anion_vacancy": ["Bi Ti Ti"], "valence_edge": {"over_the_mean_potential_at_the_oxygen_cores_eV": 122.97, "elements'_shares": {"O": 0.71, "Bi": 0.22, "Ti": 0.07}}, "conduction_edge": {"over_the_mean_potential_at_the_oxygen_cores_eV": 125.1, "elements'_shares": {"Ti": 0.96}}}, "changes": {"from": "anatase TiO₂, stress-free", "1000 over the mean static permittivity": {"r²SCAN+rVV10": 5.4, "PBEsol": 5.5, "LDA": 3.9, "methods_agree_on_the_sign": "yes"}, "the permittivity between fields of ±1 MV/cm along the most polarisable axis": {"r²SCAN+rVV10": -10.9, "PBEsol": -14.4, "LDA": 2.3, "methods_agree_on_the_sign": "no"}, "the gap, in eV": {"r²SCAN+rVV10": -0.42, "PBEsol": -0.31, "LDA": -0.4, "HSE06": -0.63, "dielectric-dependent hybrid": -0.44, "methods_agree_on_the_sign": "yes"}}, "r²SCAN+rVV10_structure": {"cell_A": [[7.667, -0.006, 0.02], [-0.006, 7.492, 0.172], [0.023, 0.215, 9.973]], "fractional_positions": {"Ti": "0.9781 0.0071 0.0042; 0.0105 0.2366 0.2403; 0.9907 0.5070 0.0006; 0.2503 0.7773 0.4702; 0.9962 0.7374 0.2451; 0.2497 0.4674 0.7763; 0.4895 0.0081 0.0061; 0.7517 0.2489 0.4958; 0.5219 0.2376 0.2423; 0.7483 0.9958 0.7506; 0.5038 0.5073 0.0014; 0.7506 0.7489 0.4944; 0.5093 0.7377 0.2459; 0.7494 0.4958 0.7521", "Bi": "0.2518 0.2999 0.4889; 0.2482 0.9448 0.7575", "O": "0.9962 0.9899 0.2034; 0.2507 0.2420 0.7228; 0.9819 0.2461 0.4373; 0.2503 0.0049 0.9741; 0.2493 0.0026 0.5236; 0.9975 0.2541 0.0421; 0.2497 0.2398 0.2724; 0.9794 0.0027 0.8081; 0.9962 0.4951 0.2013; 0.2500 0.6223 0.6232; 0.9985 0.7485 0.4442; 0.2494 0.5120 0.9613; 0.9945 0.7501 0.0433; 0.2506 0.7326 0.2852; 0.9979 0.4953 0.8020; 0.5025 0.9906 0.2043; 0.7495 0.2480 0.6984; 0.5206 0.2420 0.4384; 0.7465 0.0060 0.9696; 0.7505 0.9967 0.5481; 0.5038 0.2547 0.0430; 0.7535 0.2387 0.2769; 0.5181 0.9985 0.8092; 0.5055 0.4946 0.2032; 0.7510 0.7424 0.7021; 0.5021 0.7494 0.4445; 0.7488 0.5066 0.9538; 0.7490 0.5022 0.5444; 0.5038 0.7496 0.0452; 0.7512 0.7381 0.2926; 0.5015 0.4962 0.8022"}}, "notes_on_the_results": {"doubts": ["The anatase cell is partly rebuilt, since its framework has 1 bond that the ideal phase lacks."]}, "run_times": ["a search with the learned potential PET-MAD (47 atoms): 408 s on 16 vCPUs (AMD EPYC).", "a search with the learned potential PET-MAD (47 atoms): 439 s on 32 vCPUs (AMD EPYC).", "PBEsol relaxation in VASP, 3 runs (47 atoms): 298 to 362 s each on 32 vCPUs (AMD EPYC, Intel Xeon).", "PBEsol forces on displaced atoms in VASP, 6 runs (47 atoms): 1,445 to 2,949 s each on 32 vCPUs (AMD EPYC, Intel Xeon).", "r²SCAN+rVV10 relaxation in VASP, 2 runs (47 atoms): 635 to 1,440 s each on 32 vCPUs (AMD EPYC).", "PBEsol permittivity and Born charges by perturbation theory in VASP, 2 runs (47 atoms): 2,576 to 2,889 s each on 32 vCPUs (AMD EPYC, Intel Xeon).", "r²SCAN+rVV10 forces on displaced atoms in VASP, 5 runs (47 atoms): 1,359 to 4,148 s each on 32 vCPUs (AMD EPYC, Intel Xeon).", "r²SCAN+rVV10 relaxation under constant forces in VASP, 2 runs (47 atoms): 820 to 1,807 s each on 32 vCPUs (AMD EPYC).", "r²SCAN+rVV10 levels on a fine mesh in VASP (47 atoms): 1,668 s on 32 vCPUs (AMD EPYC).", "PBEsol relaxation under constant forces in VASP (47 atoms): 601 s on 32 vCPUs (AMD EPYC).", "PBEsol levels on a fine mesh in VASP, 2 runs (47 atoms): 1,120 to 1,299 s each on 32 vCPUs (AMD EPYC).", "LDA relaxation in VASP (47 atoms): 670 s on 32 vCPUs (AMD EPYC).", "LDA forces on displaced atoms in VASP, 3 runs (47 atoms): 298 to 2,719 s each on 32 vCPUs (AMD EPYC, Intel Xeon).", "LDA permittivity and Born charges by perturbation theory in VASP (47 atoms): 1,599 s on 32 vCPUs (AMD EPYC).", "LDA relaxation under constant forces in VASP (47 atoms): 929 s on 32 vCPUs (AMD EPYC).", "LDA levels on a fine mesh in VASP (47 atoms): 956 s on 32 vCPUs (AMD EPYC).", "HSE06 single point in VASP (47 atoms): 1,468 s on 32 vCPUs (Intel Xeon).", "dielectric-dependent hybrid single point in VASP (47 atoms): 1,179 s on 32 vCPUs (Intel Xeon)."]}